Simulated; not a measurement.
{"formula": "PbVO3Cl", "space_group": "Pnma", "property": "relaxed structure and ground state", "method": {"name": "HSEsol", "program": "dft", "in_general": "The crystal is relaxed with density functional theory in a plane-wave PAW code, using HSEsol, a hybrid of PBEsol with a quarter of exact exchange at short range, with spin. DFT starts from a learned potential's guess (PET-MAD or PET-OMat) where that lies near the starting structure, and from the starting structure too where the guess goes far. A few collinear magnetic orders are tried wherever a moment survives, and the relaxation keeps the starting symmetry unless such an order lowers it. All this is at 0 K, for perfectly ordered crystals, without zero-point energy, spin–orbit coupling, a Hubbard U or long-range dispersion forces. Here r²SCAN relaxes each crystal first and searches its magnetic orders. HSEsol then relaxes it again on a coarser k-mesh, and its energy is corrected to the usual mesh by the change that r²SCAN shows between the two. In HSE06, where we tested it, that leaves an error of about 2 meV per atom in an insulator, and up to 20 in a metal. Where both functionals give a crystal no moments and a gap of over 0.15 eV, and r²SCAN shows that the coarser mesh displaces its structure, that is corrected in the same way.", "caveats": ["Spin–orbit coupling, which is left out, may narrow this gap. In our tests on 186 insulators with lead, pooled over methods from PBE and r²SCAN to hybrids and G₀W₀, it took 0.3 eV off the gap in the median, and up to 1.4.", "HSEsol keeps HSE06's screening length, which HSE06's authors chose partly by its agreement with 13 solids' measured band gaps, and this crystal may have been among them."]}, "structure": {"cell": {"a": 10.13, "b": 5.214, "c": 7.136}, "sites": [["Pb", "4c", 0.1653, 0.25, 0.1143], ["V", "4c", 0.0278, 0.25, 0.5679], ["O", "4c", 0.1367, 0.25, 0.7265], ["O", "8d", 0.0857, 0.008, 0.3867], ["Cl", "4c", 0.3952, 0.25, 0.4473]], "relaxed_in": "HSEsol", "starting_structure": "a measured one from the Crystallography Open Database", "before_relaxation": {"space_group": "Pnma", "cell": {"a": 10.022, "b": 5.287, "c": 7.171}, "sites": [["Pb", "4c", 0.1701, 0.25, 0.1154], ["V", "4c", 0.0274, 0.25, 0.5681], ["O", "4c", 0.1401, 0.25, 0.7284], ["O", "8d", 0.0892, 0.0084, 0.3867], ["Cl", "4c", 0.3951, 0.25, 0.447]]}}, "values": {"volume_Å3_per_atom": 15.7, "density_g_per_cm3": 6.02, "formation_energy_eV_per_atom": -1.971, "band_gap_eV": 3.25, "least_direct_gap_eV": 3.39, "magnetic_order": "none"}, "measured": ["Measured at 153 K: a = 10.022 Å, b = 5.287 Å and c = 7.171 Å (Sahin and Emirdag-Eanes, Zeitschrift für Kristallographie - New Crystal Structures 222, 159, 2007; COD 8102966). The relaxed volume is 0.8% smaller. In the measured cell, the relaxed fractional coordinates put every atom within 0.05 Å of its measured place."], "notes_on_the_results": {"notes": ["Relaxed PbVO₃Cl: space group Pnma, 24 atoms in the primitive cell, 15.70 Å³ per atom, 6.02 g/cm³", "Neighbours: Pb has 3 O (2 at 2.45 and 1 at 2.78 Å, the nearest two 62° apart) and 4 Cl (1 at 2.77, 2 at 2.93 and 1 at 3.33 Å) [4 more O at 3.29 to 3.39 Å]. V has 5 O (1 at 1.58, 2 at 1.80 and 2 at 1.90 Å) [VO₅ square pyramid]. O1 has 1 V at 1.58 Å and 1 Pb at 2.78 Å (V–O–Pb 142°). O2 has 2 V at 1.80 and 1.90 Å (100° apart) and 1 Pb at 2.45 Å. Cl has 4 Pb (1 at 2.77, 2 at 2.93 and 1 at 3.33 Å). The shortest V–V distance is 2.84 Å and Pb–V 3.52 Å.", "The strongest bonds, judged by their lengths, form layers, and the shortest contact between those is Pb–O at 3.29 Å.", "DFT ends in this structure both from the starting structure and from a learned potential's guess. Those two relaxations were in r²SCAN, from whose result HSEsol went on.", "Formation energy: −1.971 eV per atom, from fcc Pb (space group Fm-3m), bcc V (space group Im-3m, ferromagnetic in the lowest state that our search found in HSEsol, unlike the real metal), O₂ molecules and Cl₂ molecules.", "Magnetism: no moments.", "r²SCAN had relaxed the crystal to 16.10 Å³ per atom.", "Band gap (HSEsol): 3.25 eV, indirect, from Γ to the zone-boundary point k = (0.5, 0, 0.5). The least direct gap is 3.39 eV, at Γ. Spin–orbit coupling, which is left out, may narrow this gap. In our tests on 186 insulators with lead, pooled over methods from PBE and r²SCAN to hybrids and G₀W₀, it took 0.3 eV off the gap in the median, and up to 1.4. On this structure r²SCAN's gap is 2.43 eV, and its least direct gap is 2.53 eV. Here k is in the reciprocal axes of the conventional cell."]}, "run_times": {"this_calculation": ["The learned potential PET-OMat, first guess at the structure, which DFT may not use (24 atoms): 11 s on 4 vCPUs (AMD EPYC).", "r²SCAN single point, 3 runs (24 atoms): from 8 s (18 k-points) to 20 s (36 k-points, spin-polarised) on 4 vCPUs (AMD EPYC), summing to 48 s.", "r²SCAN single point (24 atoms, 108 k-points): 15 s on 16 vCPUs (AMD EPYC).", "r²SCAN relaxation, 2 runs (24 atoms): 12 s (108 k-points, 2 steps) and 34 s (36 k-points, 9 steps) on 16 vCPUs.", "r²SCAN relaxation, 2 runs (24 atoms, 16 k-points): 11 s (3 steps) and 15 s (5 steps) on 4 vCPUs (AMD EPYC).", "HSEsol relaxation (24 atoms, 18 k-points, 9 steps): 8.5 min on 16 vCPUs (AMD EPYC).", "r²SCAN single point with band energies, 2 runs (24 atoms, 36 k-points): 15 s (bands at 54 k-points) and 16 s (bands at 64 k-points) on 16 vCPUs (AMD EPYC).", "r²SCAN single point with band energies, 2 runs (24 atoms, 36 k-points): 10 s (bands at 4 k-points) and 12 s (bands at 16 k-points) on 4 vCPUs (AMD EPYC).", "HSEsol single point with band energies (24 atoms, 32 k-points, bands at 1 k-point): 3.1 min on 16 vCPUs (AMD EPYC).", "Together these used 3.6 vCPU-hours."]}}